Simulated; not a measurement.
{"formula": "SmRh3C", "space_group": "Pm-3m", "property": "optical response and colour of a metal", "method": {"name": "r²SCAN", "program": "our DFT code", "known_error": "In our tests on 21 metals, its reflectance near 633 nm missed the measured one by 4 percentage points in the median, but by 19 to 28 in copper, TiN and AuAl₂, and in an earlier test by 38 in VN."}, "notes": ["The spectrum is that of independent particles, without local fields or spin–orbit coupling. The free electrons' damping isn't calculated, but taken as 0.1 eV. The transitions between bands are smeared by 0.1 eV, and their lifetimes, which would smooth peaks and dips, are left out.", "A reflectance is a flat surface's at normal incidence, and the colour is that of its mirror reflection in daylight. They and ε are means over polarisations. The film is free-standing and has that mean ε, and the sunlight is AM1.5G. The sphere is far smaller than the wavelength, and a value for a range is a mean over photon energy. The dip is the lowest clear local minimum from 390 to 750 nm, and its place is only rough.", "The 4f electrons of Sm are held in the core, so every transition from or to them is missing.", "The lowest plasmon is taken as the first energy at which ε₁ rises through zero with an ε₂ under 2, or under 5 if that zero is sharp. The strongest peak of energy loss can lie far higher.", "The remaining notes are on the crystal's structure and ground state.", "Sm is calculated as trivalent, with its 4f electrons held in the core, so their moment and levels are left out. Its PAW file is pslibrary's, regenerated with an added f projector that was set by agreement with VASP."], "structure": {"cell": {"a": 4.18}, "sites": [["Sm", "1a", 0, 0, 0], ["Rh", "3c", 0, 0.5, 0.5], ["C", "1b", 0.5, 0.5, 0.5]], "relaxed_in": "r²SCAN", "starting_structure": "a calculated one from the Materials Project"}, "values": {"unscreened_plasma_energy_of_free_electrons_eV": 2.46, "lowest_plasmon_eV": 7.49, "interband_onset_eV": null, "reflectance_percent": {"450 nm": 52, "550 nm": 55, "633 nm": 49, "650 nm": 49}, "permittivity_at_633_nm": {"ε1": 16, "ε2": 20}, "dip_in_reflectance": {"wavelength_nm": 700, "reflectance_percent": 48}, "interband_ε2": {"0.5 eV": 18, "0.75 eV": 22, "1 eV": 23, "1.25 eV": 23, "1.5 eV": 21, "2 eV": 21, "3 eV": 17, "5 eV": 12}, "colour_CIELAB": {"L*": 79, "a*": -6, "b*": 1, "C*": 6}, "sunlight_absorbed_by_an_opaque_piece_percent": 49, "daylight_through_a_10_nm_film_percent": 16, "absorption_of_a_small_sphere_in_water_um2_per_um3": {"400 to 700 nm": 10, "700 to 1350 nm": 3.6}, "mean_interband_ε2_from_800_to_2500_nm": 22}, "ground_state": {"method": "r²SCAN", "program": "our DFT code", "energy_above_hull_meV_per_atom": 0, "magnetic_order_without_4f_moments": "none"}, "notes_on_the_results": {"notes": ["The mean ε₁ first rises through zero at 0.35 eV, but with an ε₂ of 26 that is too damped to count as a plasmon. The lowest zero that is sharp, or has little loss, is the plasmon at 7.49 eV.", "Up to 8 eV, the mean ε₂ of the transitions between bands has local peaks of 26 at 1.1 eV, 31 at 2.4 eV and 19 at 4.4 eV. It is already over 1 at 0.3 eV, the lowest energy that is looked at, so no onset is given. A clear window, in which it stays under 1 just above the plasmon, is looked for only where the plasmon lies under 5 eV.", "Between 0.5 and 5 eV, a small sphere of it in water absorbs with its most prominent peak at 3.36 eV, where its cross-section for each volume is 27 μm² per μm³ and ε is 1.4 + 11i. By 5 eV that cross-section has risen further, to 46. The sphere's plasmon needs ε₁ near −3.5 and a small ε₂."]}, "run_times": {"this_property": ["Our DFT code, r²SCAN single point with independent-particle optics (5 atoms, 864 k-points, 44 empty bands): 92 s on 4 vCPUs (AMD EPYC)."]}}